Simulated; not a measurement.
{"formula": "TiVMoCo", "space_group": "F-43m", "property": "relaxed structure and formation energy", "method": {"name": "r²SCAN", "program": "dft", "known_error": "On magnetic metals in our tests, it missed measured formation enthalpies by 0.08 eV per atom and volumes by 2% on average. Its competing phases and elements may have used any of our builds. Put on one zero, their energies agreed within 0.13 meV per atom in nine of ten, but about one magnetic run in fifty ended in another state."}, "notes": ["A learned potential took the relaxation's first steps, and DFT finished it. No distortion of lower symmetry was looked for, except any that an order of spins or orbitals brings, so the crystal may be unstable against one.", "The hull is built from a list of measured and predicted phases of these elements, in the same method. Most of those were relaxed by a learned potential and then loosely by DFT, which in a few left the potential's cell as it was.", "In our tests the cohesive energies of 22 transition metals missed by 0.4 eV per atom on average, and a compound carries its elements' errors in proportion.", "The states at the Fermi level are averaged over about 0.1 eV.", "Our list of phases has no other structure of this formula, so none was compared.", "r²SCAN puts the magnetic metals Cr, Fe and Co too low in energy beside many of their compounds, so one that has been made can seem unstable, most of all where that element is among its competing phases. In our tests, the formation energies of CoSb, Co₂P, Zr₂Co, HfCo₂, FeGe, FeSi and Cr₃Si lay about 0.1 to 0.2 eV per atom above measured ones, but those of Pt's alloys with Cr or Fe (CrPt₃, FePt, FePt₃ and Fe₃Pt) lay about as far below.", "r²SCAN can give a metal moments that are too large, or that the real one lacks, and can choose the wrong order."], "structure": {"cell": {"a": 6.013}, "sites": [["Ti", "4a", 0, 0, 0], ["V", "4b", 0.5, 0.5, 0.5], ["Mo", "4c", 0.25, 0.25, 0.25], ["Co", "4d", 0.75, 0.75, 0.75]], "relaxed_in": "r²SCAN", "before_relaxation": {"source": "a calculated one from the Alexandria database", "space_group": "F-43m", "cell": {"a": 6.035}, "sites": [["Ti", "4a", 0, 0, 0], ["V", "4b", 0.5, 0.5, 0.5], ["Mo", "4c", 0.25, 0.25, 0.25], ["Co", "4d", 0.75, 0.75, 0.75]]}}, "values": {"formation_energy_eV_per_atom": -0.168, "energy_above_hull_meV_per_atom": 102, "cohesive_energy_eV_per_atom": 5.1, "band_gap_eV": 0.0, "states_at_fermi_level_per_eV_per_atom": 0.39, "unenhanced_sommerfeld_coefficient_mJ_per_K2_per_mol_of_atoms": 0.91, "density_g_per_cm3": 7.75, "volume_Å3_per_atom": 13.59, "magnetic_order": "antiferromagnetic", "kind_of_order_is_decided_in_this_method": true, "net_moment_μB_per_formula_unit": 0.0, "dimensions_of_bonding": 3, "is_polar": false, "nearest_neighbours_Å": {"Ti–Mo": 2.6, "V–Co": 2.6, "V–Mo": 2.6}, "neighbours": {"Ti": "4 Mo at 2.60 Å, 4 Co at 2.60 Å and 6 V at 3.01 Å", "V": "4 Mo at 2.60 Å, 4 Co at 2.60 Å and 6 Ti at 3.01 Å", "Mo": "4 Ti at 2.60 Å, 4 V at 2.60 Å and 6 Co at 3.01 Å", "Co": "4 V at 2.60 Å, 4 Ti at 2.60 Å and 6 Mo at 3.01 Å"}, "lowest_mixture_of_other_formulas": [{"formula": "TiCo", "space_group": "Pm-3m", "share_of_atoms": 0.5, "formation_energy_eV_per_atom": -0.408, "structure_is_from": "the Materials Project"}, {"formula": "VMo", "space_group": "Pm-3m", "share_of_atoms": 0.5, "formation_energy_eV_per_atom": -0.13, "structure_is_from": "OQMD"}], "energy_above_that_mixture_meV_per_atom": 102}, "notes_on_the_results": {"notes": ["The formation energy is relative to ω-Ti (lower in r²SCAN than its usual form), bcc V, bcc Mo and ferromagnetic fcc Co (lower in r²SCAN than its usual form)."]}, "run_times": {"relaxation_and_ground_state": ["The learned potential PET-OMat, first guess at the structure, which DFT may not use (4 atoms): 9 s on 4 vCPUs (AMD EPYC).", "r²SCAN single point, 7 runs: from 6 s (4 atoms, 8×8×8 k-mesh, light settings) to 57 s (16 atoms, 128 k-points, spin-polarised, light settings) on 4 vCPUs, summing to 3.0 min.", "r²SCAN relaxation (4 atoms, 9×9×9 k-mesh, spin-polarised, 5 steps): 21 s on 4 vCPUs (Intel Xeon).", "r²SCAN relaxation (4 atoms, 16×16×16 k-mesh, spin-polarised, 4 steps): 13 s on 16 vCPUs (AMD EPYC).", "r²SCAN single point with band energies (8 atoms, 768 k-points, bands at 207 k-points, spin-polarised): 20 s on 16 vCPUs (AMD EPYC).", "Together these used 23 vCPU-minutes."]}}